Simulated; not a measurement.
{"formula": "MgSO4", "space_group": "Pnma", "property": "effective masses", "method": {"name": "r²SCAN without spin–orbit coupling or phonons, as the bare bands' conductivity masses, averaged over each edge's carriers at 300 K", "program": "The DFT code and BoltzTraP2 26.3.1", "known_error": "We have no test on bands as narrow as its holes', whose masses depend strongly on the functional, and whose real carriers often hop as small polarons, while in our tests the electrons' masses of 12 semiconductors were 8% off HSE06's."}, "notes": ["A carrier's mass is the harmonic mean over directions.", "The distance to the next band is the least at one k-point, among the states within 0.1 eV of the edge.", "Values are capped at 50 mₑ. A heavier mass is only rough, and the interpolation's noise can make it far too light.", "Coordinates of k are in the reciprocal axes of the conventional cell.", "The remaining notes are on the crystal's structure and ground state.", "A crystal with this formula and space group has been made, but this one began from another, predicted structure, and needn't have the same arrangement of atoms.", "The gap in r²SCAN is typically 20 to 30% too narrow, by our tests."], "values": {"electron_mass_mₑ": 0.51, "electron_masses_by_direction_mₑ": {"along a": 0.5, "along b": 0.51, "along c": 0.53}, "electron_density_of_states_mass_mₑ": 0.51, "effective_density_of_conduction_states_at_300_K_per_cm3": 9.1e+18, "conduction_bottom_at": "Γ", "distance_to_the_next_conduction_band_eV": 1.48, "hole_mass_mₑ": 8.3, "hole_masses_by_direction_mₑ": {"along b": 3.1, "along a": 36, "along c": "over 50"}, "hole_density_of_states_mass_mₑ": 18, "effective_density_of_valence_states_at_300_K_per_cm3": 1.9e+21, "valence_top_at": "near k = (0, 0, 0.35)", "distance_to_the_next_valence_band_eV": 0.0}, "structure": {"cell": {"a": 9.795, "b": 5.896, "c": 4.84}, "sites": [["Mg", "4c", 0.2207, 0.25, 0.0626], ["S", "4c", 0.4048, 0.25, 0.6209], ["O", "4c", 0.0511, 0.25, 0.8241], ["O", "4c", 0.3796, 0.25, 0.3237], ["O", "8d", 0.1632, 0.5515, 0.2575]], "relaxed_in": "r²SCAN", "starting_structure": "a calculated one from the Alexandria database"}, "ground_state": {"method": "r²SCAN", "program": "dft", "energy_above_hull_meV_per_atom": 10, "magnetic_order": "none"}, "notes_on_the_results": {"notes": ["Holes, whose edge lies at a point near k = (0, 0, 0.35): 3.13 mₑ along b, 35.6 along a and 70 along c, with a harmonic mean of 8.29. Their density-of-states mass, with all bands and valleys, is 18.0 mₑ. At the edge's own wavevector, the next band lies 0.03 eV lower. Among the states within 0.1 eV of the edge, that vertical distance falls to zero.", "The remaining notes are on the crystal's structure and ground state.", "The crystal lies 10 meV per atom above another structure of this formula, a measured one (COD 2300128) in space group Cmcm."]}, "run_times": {"this_property": ["r²SCAN single point with band energies, 5 runs (24 atoms, 36 k-points): from 10 s (bands at 42 k-points) to 18 s (bands at 320 k-points) on 16 vCPUs (AMD EPYC), summing to 72 s.", "r²SCAN single point with band energies (24 atoms, 36 k-points, bands at 1 k-point): 10 s on 4 vCPUs (AMD EPYC).", "BoltzTraP2, band interpolation and Boltzmann transport (24 atoms, 9 bands, 370 irreducible k-points): 5 s on 4 vCPUs (Intel Xeon).", "Together these used 20 vCPU-minutes."]}}